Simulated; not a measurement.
{"formula": "BaAu2O4", "space_group": "I4_1/a", "property": "effective masses", "method": {"name": "r²SCAN without spin–orbit coupling or phonons, as the bare bands' conductivity masses, averaged over each edge's carriers at 300 K", "program": "The DFT code and BoltzTraP2 26.3.1"}, "notes": ["A carrier's mass is the harmonic mean over directions.", "The distance to the next band is the least at one k-point, among the states within 0.1 eV of the edge.", "Spin–orbit coupling on its heavy atoms can change the masses markedly.", "Coordinates of k are in the reciprocal axes of the conventional cell.", "The remaining notes are on the crystal's structure and ground state.", "In our tests on compounds of Rh, Ir, Pd, Pt or Au with oxygen or a halogen, the gap in r²SCAN was typically 30 to 50% narrower than HSE06's, which may itself be too wide."], "caution": "Some of these results are doubtful; see the notes after them.", "values": {"electron_mass_mₑ": 5.0, "electron_masses_by_direction_mₑ": {"in the ab plane": 5.6, "along c": 4.1}, "electron_density_of_states_mass_mₑ": 5.9, "effective_density_of_conduction_states_at_300_K_per_cm3": 3.6e+20, "conduction_bottom_at": "near k = (0, 0, 0.5)", "distance_to_the_next_conduction_band_eV": 0.32, "hole_mass_mₑ": 4.8, "hole_masses_by_direction_mₑ": {"in the ab plane": 4.9, "along c": 4.5}, "hole_density_of_states_mass_mₑ": 14, "effective_density_of_valence_states_at_300_K_per_cm3": 1.3e+21, "valence_top_at": "Γ", "distance_to_the_next_valence_band_eV": 0.0}, "structure": {"origin_choice": 2, "cell": {"a": 6.473, "c": 10.268}, "sites": [["Ba", "4a", 0, 0.25, 0.125], ["Au", "8d", 0, 0, 0.5], ["O", "16f", 0.1488, 0.0153, 0.329]], "relaxed_in": "r²SCAN", "starting_structure": "a measured one from the Crystallography Open Database"}, "ground_state": {"method": "r²SCAN", "program": "dft", "energy_above_hull_meV_per_atom": 0, "magnetic_order": "none"}, "notes_on_the_results": {"notes": ["Two bands meet at the valence top."], "on_the_method": {"known_error": "We have no test on bands as narrow as its electrons' and holes', whose masses depend strongly on the functional, and whose real carriers often hop as small polarons."}}, "run_times": {"this_property": ["r²SCAN single point with band energies, 2 runs (14 atoms, 4×4×4 k-mesh): 9 s (bands at 1 k-point) and 10 s (bands at 39 k-points) on 4 vCPUs.", "r²SCAN single point with band energies, 5 runs (14 atoms, 4×4×4 k-mesh): from 4 s (bands at 82 k-points) to 21 s (bands at 259 k-points) on 16 vCPUs, summing to 62 s.", "BoltzTraP2, band interpolation and Boltzmann transport (14 atoms, 6 bands, 617 irreducible k-points): 24 s on 4 vCPUs (AMD EPYC).", "Together these used 19 vCPU-minutes."]}}